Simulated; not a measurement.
{"series": "Responses to fields and strains: ZrO2 with 1 Mg on cation sites and 1 anion vacancy, in a cell of 32 formula units, as a (111) film", "what_changes": "the strain", "about": "These values are gathered from the members' own records, and the series may have further members that aren't given here. A pair of members is compared in the methods that have both. The methods disagree on it if two put it in opposite orders, each by more than any stated margin, and it's otherwise too close to tell if one is within that margin. Signs are counted likewise. A percentage is null where the mean size is within the margin. Agreement between methods doesn't show that they're right.", "quantities": [{"quantity": "the polar phase's static permittivity normal to the film", "methods_and_checks": ["DFT, for one domain at 0 K, from structures that the learned potential PET-MAD proposed. Each functional has its own relaxations. Against measurements, the static permittivity of stress-free cells in r²SCAN+rVV10 had errors of −31 to +145% (8 values) in HfO2 and its alloys and −11 to +27% (6 values) in ZrO2 and its alloys."], "members": [{"member": "-3%", "r²SCAN+rVV10": 26.2, "r²SCAN": 27.2, "PBEsol": 27.6, "LDA": 25.8}, {"member": "-2%", "r²SCAN+rVV10": 25.5, "r²SCAN": 26.4, "PBEsol": 26.9, "LDA": 25.1}, {"member": "-1%", "r²SCAN+rVV10": 25.3, "r²SCAN": 26.1, "PBEsol": 26.6, "LDA": 24.9}, {"member": "0%", "r²SCAN+rVV10": 25.4, "r²SCAN": 26.1, "PBEsol": 26.7, "LDA": 25.1}, {"member": "1%", "r²SCAN+rVV10": 25.9, "r²SCAN": 26.5, "PBEsol": 27.2, "LDA": 25.7}, {"member": "2%", "r²SCAN+rVV10": 27.5, "r²SCAN": 27.7, "PBEsol": 28.8, "LDA": 29.5}, {"member": "3%", "note": "In every method the polar cell lies 25 to 36% of the way from the pure phase to the tetragonal phase, so its piezoelectric constants can be far from an undistorted one's.", "r²SCAN+rVV10": 36.3, "r²SCAN": 33.0, "PBEsol": 36.9, "LDA": 36.2}], "agreement": {"margin": 0.3, "all methods": {"on_each_member's_sign": {"agree": 7, "disagree": 0}, "on_each_pair's_order": {"agree": 16, "disagree": 0, "too_close_to_tell": 5}}, "r²SCAN against r²SCAN+rVV10": {"on_each_member's_sign": {"agree": 7, "disagree": 0}, "on_each_pair's_order": {"agree": 16, "disagree": 0, "too_close_to_tell": 5}, "mean_difference": 0.129, "mean_absolute_difference_as_percent_of_the_mean_size": 3.9, "mean_absolute_difference_in_changes_between_members_as_percent_of_their_mean_size": 38.3}, "PBEsol against r²SCAN+rVV10": {"on_each_member's_sign": {"agree": 7, "disagree": 0}, "on_each_pair's_order": {"agree": 16, "disagree": 0, "too_close_to_tell": 5}, "mean_difference": 1.23, "mean_absolute_difference_as_percent_of_the_mean_size": 4.5, "mean_absolute_difference_in_changes_between_members_as_percent_of_their_mean_size": 6.9}, "LDA against r²SCAN+rVV10": {"on_each_member's_sign": {"agree": 7, "disagree": 0}, "on_each_pair's_order": {"agree": 17, "disagree": 0, "too_close_to_tell": 4}, "mean_difference": 0.0286, "mean_absolute_difference_as_percent_of_the_mean_size": 2.0, "mean_absolute_difference_in_changes_between_members_as_percent_of_their_mean_size": 21.1}}}, {"quantity": "the polar phase's e33, in C/m²", "methods_and_checks": ["DFT, for one domain at 0 K, from structures that the learned potential PET-MAD proposed. Each functional has its own relaxations. Signs are for an axis along the polarisation, as counted from the fluorite structure. This quantity wasn't checked against measurements in HfO2 or ZrO2."], "members": [{"member": "-3%", "r²SCAN+rVV10": -2.65, "r²SCAN": -2.31, "PBEsol": -2.52, "LDA": -3.04}, {"member": "-2%", "r²SCAN+rVV10": -2.06, "r²SCAN": -1.8, "PBEsol": -1.94, "LDA": -2.32}, {"member": "-1%", "r²SCAN+rVV10": -1.71, "r²SCAN": -1.51, "PBEsol": -1.61, "LDA": -1.9}, {"member": "0%", "r²SCAN+rVV10": -1.5, "r²SCAN": -1.34, "PBEsol": -1.41, "LDA": -1.63}, {"member": "1%", "r²SCAN+rVV10": -1.36, "r²SCAN": -1.26, "PBEsol": -1.28, "LDA": -1.44}, {"member": "2%", "r²SCAN+rVV10": -1.28, "r²SCAN": -1.28, "PBEsol": -1.21, "LDA": -1.17}, {"member": "3%", "note": "In every method the polar cell lies 25 to 36% of the way from the pure phase to the tetragonal phase, so its piezoelectric constants can be far from an undistorted one's.", "r²SCAN+rVV10": -1.26, "r²SCAN": -1.52, "PBEsol": -1.13, "LDA": -0.96}], "agreement": {"margin": 0.015, "all methods": {"on_each_member's_sign": {"agree": 7, "disagree": 0}, "on_each_pair's_order": {"agree": 16, "disagree": 4, "too_close_to_tell": 1}}, "r²SCAN against r²SCAN+rVV10": {"on_each_member's_sign": {"agree": 7, "disagree": 0}, "on_each_pair's_order": {"agree": 16, "disagree": 4, "too_close_to_tell": 1}, "mean_difference": 0.114, "mean_absolute_difference_as_percent_of_the_mean_size": 11.2, "mean_absolute_difference_in_changes_between_members_as_percent_of_their_mean_size": 39.8}, "PBEsol against r²SCAN+rVV10": {"on_each_member's_sign": {"agree": 7, "disagree": 0}, "on_each_pair's_order": {"agree": 21, "disagree": 0}, "mean_difference": 0.103, "mean_absolute_difference_as_percent_of_the_mean_size": 6.1, "mean_absolute_difference_in_changes_between_members_as_percent_of_their_mean_size": 5.1}, "LDA against r²SCAN+rVV10": {"on_each_member's_sign": {"agree": 7, "disagree": 0}, "on_each_pair's_order": {"agree": 21, "disagree": 0}, "mean_difference": -0.0914, "mean_absolute_difference_as_percent_of_the_mean_size": 12.4, "mean_absolute_difference_in_changes_between_members_as_percent_of_their_mean_size": 48.0}}}, {"quantity": "the polar phase's d33 with its plane clamped, in pm/V", "methods_and_checks": ["DFT, for one domain at 0 K, from structures that the learned potential PET-MAD proposed. Each functional has its own relaxations. Signs are for an axis along the polarisation, as counted from the fluorite structure. This quantity wasn't checked against measurements in HfO2 or ZrO2."], "members": [{"member": "-3%", "r²SCAN+rVV10": -5.15, "r²SCAN": -5.77, "PBEsol": -5.24, "LDA": -4.9}, {"member": "-2%", "r²SCAN+rVV10": -3.71, "r²SCAN": -4.09, "PBEsol": -3.66, "LDA": -3.3}, {"member": "-1%", "r²SCAN+rVV10": -2.8, "r²SCAN": -3.15, "PBEsol": -2.7, "LDA": -2.31}, {"member": "0%", "r²SCAN+rVV10": -2.02, "r²SCAN": -2.38, "PBEsol": -1.88, "LDA": -1.41}, {"member": "1%", "r²SCAN+rVV10": -1.01, "r²SCAN": -1.46, "PBEsol": -0.86, "LDA": -0.09}, {"member": "2%", "r²SCAN+rVV10": 1.33, "r²SCAN": 0.39, "PBEsol": 1.51, "LDA": 5.75}, {"member": "3%", "note": "In every method the polar cell lies 25 to 36% of the way from the pure phase to the tetragonal phase, so its piezoelectric constants can be far from an undistorted one's.", "r²SCAN+rVV10": 18.24, "r²SCAN": 9.14, "PBEsol": 7.52, "LDA": 7.52}], "agreement": {"margin": 0.05, "all methods": {"on_each_member's_sign": {"agree": 7, "disagree": 0}, "on_each_pair's_order": {"agree": 21, "disagree": 0}}, "r²SCAN against r²SCAN+rVV10": {"on_each_member's_sign": {"agree": 7, "disagree": 0}, "on_each_pair's_order": {"agree": 21, "disagree": 0}, "mean_difference": -1.74, "mean_absolute_difference_as_percent_of_the_mean_size": 35.6, "mean_absolute_difference_in_changes_between_members_as_percent_of_their_mean_size": 33.7}, "PBEsol against r²SCAN+rVV10": {"on_each_member's_sign": {"agree": 7, "disagree": 0}, "on_each_pair's_order": {"agree": 21, "disagree": 0}, "mean_difference": -1.46, "mean_absolute_difference_as_percent_of_the_mean_size": 33.4, "mean_absolute_difference_in_changes_between_members_as_percent_of_their_mean_size": 40.6}, "LDA against r²SCAN+rVV10": {"on_each_member's_sign": {"agree": 7, "disagree": 0}, "on_each_pair's_order": {"agree": 21, "disagree": 0}, "mean_difference": -0.517, "mean_absolute_difference_as_percent_of_the_mean_size": 52.0, "mean_absolute_difference_in_changes_between_members_as_percent_of_their_mean_size": 57.2}}}, {"quantity": "the tetragonal phase's static permittivity normal to the film, with its fourfold axis at about 55° to the film's normal", "methods_and_checks": ["DFT, for one domain at 0 K, from structures that the learned potential PET-MAD proposed. Each functional has its own relaxations. Against measurements, the static permittivity of stress-free cells in r²SCAN+rVV10 had errors of −31 to +145% (8 values) in HfO2 and its alloys and −11 to +27% (6 values) in ZrO2 and its alloys."], "members": [{"member": "-2%", "r²SCAN+rVV10": 66.4, "r²SCAN": 73.8, "PBEsol": 72.0, "LDA": 48.6}, {"member": "-1%", "r²SCAN+rVV10": 61.3, "r²SCAN": 79.3, "PBEsol": 66.5, "LDA": 44.6}, {"member": "0%", "r²SCAN+rVV10": 45.5, "r²SCAN": 51.6, "PBEsol": 47.7, "LDA": 38.2}, {"member": "1%", "r²SCAN+rVV10": 36.0, "r²SCAN": 38.3, "PBEsol": 37.9, "LDA": 33.0}, {"member": "2%", "note": "In every method the tetragonal cell has distorted with the cell's own period, and only 52 to 70% of the Hf and Zr that could have eight bonds keep them. That can halve its permittivity.", "r²SCAN+rVV10": 28.9, "r²SCAN": 29.5, "PBEsol": 29.7, "LDA": 28.3}, {"member": "3%", "note": "In every method the tetragonal cell has distorted with the cell's own period, and only 22% of the Hf and Zr that could have eight bonds keep them. That can halve its permittivity.", "r²SCAN+rVV10": 25.3, "PBEsol": 26.5, "LDA": 24.1}], "agreement": {"margin": 0.5, "all methods": {"on_each_member's_sign": {"agree": 6, "disagree": 0}, "on_each_pair's_order": {"agree": 14, "disagree": 1}}, "PBEsol against r²SCAN+rVV10": {"on_each_member's_sign": {"agree": 6, "disagree": 0}, "on_each_pair's_order": {"agree": 15, "disagree": 0}, "mean_difference": 2.82, "mean_absolute_difference_as_percent_of_the_mean_size": 6.4, "mean_absolute_difference_in_changes_between_members_as_percent_of_their_mean_size": 11.6}, "LDA against r²SCAN+rVV10": {"on_each_member's_sign": {"agree": 6, "disagree": 0}, "on_each_pair's_order": {"agree": 15, "disagree": 0}, "mean_difference": -7.77, "mean_absolute_difference_as_percent_of_the_mean_size": 17.7, "mean_absolute_difference_in_changes_between_members_as_percent_of_their_mean_size": 43.8}, "r²SCAN against r²SCAN+rVV10": {"on_each_member's_sign": {"agree": 5, "disagree": 0}, "on_each_pair's_order": {"agree": 9, "disagree": 1}, "mean_difference": 6.88, "mean_absolute_difference_as_percent_of_the_mean_size": 14.4, "mean_absolute_difference_in_changes_between_members_as_percent_of_their_mean_size": 39.8}}}, {"quantity": "the monoclinic phase's static permittivity normal to the film, with its long axis (when stress-free) at about 55° to the film's normal, its twofold axis at about 55° to the film's normal and the normal within its acute angle", "methods_and_checks": ["DFT, for one domain at 0 K, from structures that the learned potential PET-MAD proposed. Each functional has its own relaxations. Against measurements, the static permittivity of stress-free cells in r²SCAN+rVV10 had errors of −31 to +145% (8 values) in HfO2 and its alloys and −11 to +27% (6 values) in ZrO2 and its alloys."], "members": [{"member": "-1%", "note": "In every method the monoclinic cell lies 36 to 45% of the way from the pure phase to the tetragonal phase, so its permittivity can be far from an undistorted one's.", "r²SCAN+rVV10": 24.1, "r²SCAN": 23.6, "PBEsol": 24.7}, {"member": "0%", "note": "In every method the monoclinic cell lies 34 to 41% of the way from the pure phase to the tetragonal phase, so its permittivity can be far from an undistorted one's.", "r²SCAN+rVV10": 24.9, "r²SCAN": 23.7, "PBEsol": 24.1}], "agreement": {"margin": 0.2, "all methods": {"on_each_member's_sign": {"agree": 2, "disagree": 0}, "on_each_pair's_order": {"agree": 0, "disagree": 1}}, "r²SCAN against r²SCAN+rVV10": {"on_each_member's_sign": {"agree": 2, "disagree": 0}, "on_each_pair's_order": {"agree": 0, "disagree": 0, "too_close_to_tell": 1}, "mean_difference": -0.85, "mean_absolute_difference_as_percent_of_the_mean_size": 3.5, "mean_absolute_difference_in_changes_between_members_as_percent_of_their_mean_size": 87.5}, "PBEsol against r²SCAN+rVV10": {"on_each_member's_sign": {"agree": 2, "disagree": 0}, "on_each_pair's_order": {"agree": 0, "disagree": 1}, "mean_difference": -0.1, "mean_absolute_difference_as_percent_of_the_mean_size": 2.9, "mean_absolute_difference_in_changes_between_members_as_percent_of_their_mean_size": 175.0}}}, {"quantity": "the monoclinic phase's static permittivity normal to the film, with its long axis (when stress-free) at about 55° to the film's normal, its twofold axis at about 55° to the film's normal and the normal within its obtuse angle", "methods_and_checks": ["DFT, for one domain at 0 K, from structures that the learned potential PET-MAD proposed. Each functional has its own relaxations. Against measurements, the static permittivity of stress-free cells in r²SCAN+rVV10 had errors of −31 to +145% (8 values) in HfO2 and its alloys and −11 to +27% (6 values) in ZrO2 and its alloys."], "members": [{"member": "1%", "note": "In every method the monoclinic cell lies 25 to 26% of the way from the pure phase to the antipolar phase, so its permittivity can be far from an undistorted one's.", "r²SCAN+rVV10": 22.2, "r²SCAN": 22.7, "PBEsol": 22.9, "LDA": 21.4}, {"member": "2%", "r²SCAN+rVV10": 21.2, "r²SCAN": 21.5, "PBEsol": 21.9, "LDA": 20.9}, {"member": "3%", "r²SCAN+rVV10": 20.8, "r²SCAN": 21.1, "PBEsol": 21.6, "LDA": 20.4}], "agreement": {"margin": 0.2, "all methods": {"on_each_member's_sign": {"agree": 3, "disagree": 0}, "on_each_pair's_order": {"agree": 3, "disagree": 0}}, "r²SCAN against r²SCAN+rVV10": {"on_each_member's_sign": {"agree": 3, "disagree": 0}, "on_each_pair's_order": {"agree": 3, "disagree": 0}, "mean_difference": 0.367, "mean_absolute_difference_as_percent_of_the_mean_size": 1.7, "mean_absolute_difference_in_changes_between_members_as_percent_of_their_mean_size": 14.3}, "PBEsol against r²SCAN+rVV10": {"on_each_member's_sign": {"agree": 3, "disagree": 0}, "on_each_pair's_order": {"agree": 3, "disagree": 0}, "mean_difference": 0.733, "mean_absolute_difference_as_percent_of_the_mean_size": 3.4, "mean_absolute_difference_in_changes_between_members_as_percent_of_their_mean_size": 7.1}, "LDA against r²SCAN+rVV10": {"on_each_member's_sign": {"agree": 3, "disagree": 0}, "on_each_pair's_order": {"agree": 3, "disagree": 0}, "mean_difference": -0.5, "mean_absolute_difference_as_percent_of_the_mean_size": 2.3, "mean_absolute_difference_in_changes_between_members_as_percent_of_their_mean_size": 35.7}}}]}